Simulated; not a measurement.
{"formula": "BaCaPd2Zn2", "space_group": "P-3m1", "property": "plasma frequency and Fermi velocity", "method": {"name": "r²SCAN", "program": "The DFT code and BoltzTraP2 26.3.1", "known_error": "In our tests on 28 metals, its plasma frequencies missed the measured ones by 13% in the median and were mostly too high, most of all in the magnets Fe and FeSn, at 1.7 and 2.6 times the measured."}, "notes": ["BoltzTraP2 interpolated the bands from 415 irreducible k-points. The sums over the Fermi surface are at 300 K, without spin–orbit coupling. The plasma frequency is Drude's, unscreened. All electrons are taken to have one mean free path λ, which isn't calculated. Correlations that make electrons heavier are left out."], "structure": {"cell": {"a": 4.433, "c": 8.306}, "sites": [["Ba", "1a", 0, 0, 0], ["Ca", "1b", 0, 0, 0.5], ["Pd", "2d", "1/3", "2/3", 0.2892], ["Zn", "2d", "1/3", "2/3", 0.7076]], "relaxed_in": "r²SCAN", "starting_structure": "a calculated one from the Alexandria database"}, "values": {"plasma_frequency_eV": 4.13, "rms_fermi_velocity_1e5_m_per_s": 6.49, "resistivity_times_mean_free_path_1e-16_ohm_m2": 20.2, "lowest_plasma_frequency_eV": 1.94, "highest_plasma_frequency_eV": 4.87, "resistivity_times_mean_free_path_along_best_axis_1e-16_ohm_m2": 15.1, "resistivity_times_mean_free_path_along_worst_axis_1e-16_ohm_m2": 64.6}, "ground_state": {"method": "r²SCAN", "program": "dft", "energy_above_hull_meV_per_atom": 21, "magnetic_order": "none"}, "notes_on_the_results": {"notes": ["The plasma frequency is 4.87 eV in the ab plane and 1.94 along c, with a root mean square of 4.13. On their own k-mesh, these sums have 0.37 states per eV and atom at the Fermi level.", "The resistivity times λ is 15.1 × 10⁻¹⁶ Ω m² in the ab plane and 64.6 along c, with a harmonic mean of 20.2."]}, "run_times": {"this_property": ["r²SCAN single point with band energies, 2 runs (6 atoms, 375 k-points): 14 s (bands at 69 k-points) and 16 s (bands at 192 k-points) on 4 vCPUs (AMD EPYC).", "r²SCAN single point with band energies, 3 runs (6 atoms, 375 k-points): from 6 s (bands at 320 k-points) to 9 s (bands at 415 k-points) on 16 vCPUs (AMD EPYC), summing to 22 s.", "BoltzTraP2, band interpolation and Boltzmann transport, 3 runs (6 atoms, 4 bands): from 5 s (69 irreducible k-points) to 8 s (415 irreducible k-points) on 4 vCPUs (AMD EPYC), summing to 19 s.", "Together these used 9.1 vCPU-minutes."]}}